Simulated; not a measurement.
{"formula": "VGaAsO", "space_group": "P4/nmm", "property": "Bader charges", "method": {"name": "r²SCAN, with Bader's analysis of the density", "program": "our DFT code", "known_error": "In our tests on over 100 crystals, our DFT code's and VASP's mean charges of an element differed by 0.01 e in the median, and by about 0.3 e at most, in perchlorates, where our DFT code's match a calculation with all the electrons."}, "notes": ["A Bader charge is not an oxidation state: in a salt it's usually smaller, and in an alloy it also counts how the atoms share the space.", "Our own script averages the atoms' charges, and gives any maximum of the density on a bond between two like atoms of a non-metal or metalloid to those atoms.", "Electrons between the atoms, as in an electride, count as an atom's unless the density has a maximum there.", "The remaining notes are on the crystal's structure and ground state.", "r²SCAN can give a metal moments that are too large, or that the real one lacks, and can choose the wrong order."], "caution": "The crystal's structure or ground state is in some doubt; see the notes after the results.", "values": {"mean_charges_e": {"V": 1.59, "Ga": 0.58, "As": -0.78, "O": -1.39}, "mean_basin_volumes_Å3": {"V": 11.5, "Ga": 16.3, "As": 28.6, "O": 14.8}}, "structure": {"origin_choice": 2, "cell": {"a": 4.105, "c": 8.451}, "sites": [["V", "2c", 0.25, 0.25, 0.5255], ["Ga", "2a", 0.75, 0.25, 0], ["As", "2c", 0.25, 0.25, 0.8294], ["O", "2b", 0.75, 0.25, 0.5]], "relaxed_in": "r²SCAN", "starting_structure": "a calculated one from the Open Quantum Materials Database"}, "ground_state": {"method": "r²SCAN", "program": "our DFT code", "energy_above_hull_meV_per_atom": 341, "magnetic_order": "antiferromagnetic"}, "notes_on_the_results": {"notes": ["The remaining notes are on the crystal's structure and ground state.", "The crystal's relaxation moved far from the starting structure.", "In its magnetic order, a distortion strains the crystal by up to 0.4%, which is averaged out in the structure that is given."]}, "run_times": {"this_property": ["Our DFT code, r²SCAN single point with Bader charges (16 atoms, 288 k-points, spin-polarised): 47 s on 16 vCPUs (AMD EPYC)."]}}